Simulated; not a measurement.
{"formula": "RbKCuF6", "space_group": "P312", "property": "effective masses", "method": {"name": "r²SCAN without spin–orbit coupling or phonons, as the bare bands' conductivity masses, averaged over each edge's carriers at 300 K", "program": "The DFT code and BoltzTraP2 26.3.1"}, "notes": ["A carrier's mass is the harmonic mean over directions.", "The distance to the next band is the least at one k-point, among the states within 0.1 eV of the edge.", "The masses are averaged over magnetic domains.", "A density-of-states mass is that of one band with both spins which would hold as many carriers.", "The moments are held in their order, which a real crystal may have lost at 300 K. Another order, even of nearly the same energy, can halve or double a heavy mass.", "Coordinates of k are in the reciprocal axes of the conventional cell.", "The remaining notes are on the crystal's structure and ground state.", "r²SCAN can choose the wrong magnetic order, or give one to a crystal that really has none."], "caution": "Some of these results are doubtful; see the notes after them.", "structure": {"cell": {"a": 6.108, "c": 5.333}, "sites": [["Rb", "1a", 0, 0, 0], ["K", "1d", "1/3", "2/3", 0.5], ["Cu", "1f", "2/3", "1/3", 0.5], ["F", "6l", 0.4206, 0.0902, 0.6965]], "relaxed_in": "r²SCAN", "starting_structure": "a calculated one from the Alexandria database"}, "values": {"electron_mass_mₑ": 40, "electron_masses_by_direction_mₑ": {"in the ab plane": 50, "along c": 29}, "electron_density_of_states_mass_mₑ": 16, "effective_density_of_conduction_states_at_300_K_per_cm3": 1.6e+21, "conduction_bottom_at": "near k = (0.4, −0.2, 0.36)", "distance_to_the_next_conduction_band_of_its_spin_eV": "over 5", "distance_to_the_conduction_bottom_of_the_other_spin_eV": 0.55, "hole_mass_mₑ": 24, "hole_masses_by_direction_mₑ": {"in the ab plane": 29, "along c": 18}, "hole_density_of_states_mass_mₑ": 16, "effective_density_of_valence_states_at_300_K_per_cm3": 1.5e+21, "valence_top_at": "M", "distance_to_the_next_valence_band_of_its_spin_eV": 0.69, "distance_to_the_valence_top_of_the_other_spin_eV": 0.61}, "ground_state": {"method": "r²SCAN", "program": "dft", "energy_above_hull_meV_per_atom": 83, "magnetic_order": "ferromagnetic", "kind_of_order_is_decided_in_this_method": false}, "notes_on_the_results": {"notes": ["The conduction band comes within 0.02 eV of its bottom at M too.", "Electrons, whose edge lies at a point near k = (0.4, −0.2, 0.36): 49.8 mₑ in the ab plane and 29.1 along c, with a harmonic mean of 40.3. Their band comes within 0.02 eV of that edge at M, where the gap counts as direct. Their density-of-states mass, that of one band with both spins which would hold as many carriers as all their valleys do, is 15.8 mₑ. At the edge's own wavevector, the next band of its spin lies 8.02 eV higher. Among the states within 0.1 eV of the edge, that vertical distance falls to about 6.31 eV. The other spin's edge lies about 0.55 eV higher.", "The gap of these bands, 0.40 eV, is well under HSE06's, 2.06, but HSE06 can overstate the gaps of such compounds, so either may be the nearer.", "The real crystal may be a metal, without these band edges.", "The remaining notes are on the crystal's structure and ground state.", "The magnetic order is undecided, since the lowest states are too close to rank with confidence.", "A distortion to a lower symmetry strains the crystal by up to 1.1% and shifts atoms by up to 0.07 Å, which is averaged out in the structure that is given.", "Without a U, the gap in r²SCAN of a compound with moments on an open d shell can be several times too narrow."], "on_the_method": {"known_error": "We have no test on magnets or on bands as narrow as its electrons' and holes', whose masses depend strongly on the functional, and whose real carriers often hop as small polarons."}}, "run_times": {"this_property": ["r²SCAN single point with band energies, 5 runs (9 atoms, 216 k-points, spin-polarised): from 20 s (bands at 1 k-point) to 82 s (bands at 320 k-points) on 16 vCPUs (Intel Xeon), summing to 4.2 min.", "BoltzTraP2, band interpolation and Boltzmann transport (9 atoms, 2 bands, 263 irreducible k-points): 2 s on 4 vCPUs (AMD EPYC).", "Together these used 67 vCPU-minutes."]}}